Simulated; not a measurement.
{"formula": "Ca6Ag2Sn7", "space_group": "C2/m", "property": "relaxed structure and formation energy", "method": {"name": "r²SCAN", "program": "dft", "known_error": "On alloys and other crystals with few anions or none in our tests, it missed measured formation enthalpies by 0.05 eV per atom and volumes by 1.5% on average. Its competing phases and elements may have used any of our builds. Put on one zero, their energies agreed within 0.13 meV per atom in nine of ten, but about one magnetic run in fifty ended in another state."}, "notes": ["A learned potential took the relaxation's first steps, and DFT finished it. No distortion of lower symmetry was looked for, except any that an order of spins or orbitals brings, so the crystal may be unstable against one.", "The values with spin–orbit coupling rest on a further run, with no atom moved. All the others leave it out.", "The hull is built from a list of measured and predicted phases of these elements, in the same method. Most of those were relaxed by a learned potential and then loosely by DFT, which in a few left the potential's cell as it was.", "In our tests the cohesive energies of 22 transition metals missed by 0.4 eV per atom on average, and a compound carries its elements' errors in proportion.", "The states at the Fermi level are averaged over about 0.1 eV.", "A label such as Ca1 counts that element's sites, in the structure's order.", "The formation energy is relative to fcc Ca, fcc Ag and grey Sn.", "Our list of phases has no other structure of this formula, so none was compared.", "r²SCAN puts grey tin, the reference for Sn, about 0.1 eV per atom too far below white tin, the metal (against the real difference in Mehl et al., arXiv:2010.07168). So a metal's formation energy can be about 0.1 eV too high for each Sn atom, as our fit to measured intermetallics also finds, with a wide scatter. That changes its energy above the hull only where elemental Sn is a competing phase."], "structure": {"cell": {"a": 14.493, "b": 4.629, "c": 12.563, "beta": 93.97}, "sites": [["Ca", "4i", 0.1944, 0, 0.7924], ["Ca", "4i", 0.3652, 0, 0.4959], ["Ca", "4i", 0.4603, 0, 0.7957], ["Ag", "4i", 0.1742, 0, 0.115], ["Sn", "2a", 0, 0, 0], ["Sn", "4i", 0.009, 0, 0.6171], ["Sn", "4i", 0.1831, 0, 0.3339], ["Sn", "4i", 0.3492, 0, 0.0236]], "relaxed_in": "r²SCAN", "before_relaxation": {"source": "a guess, made by putting other elements into another crystal's structure, and relaxing or resizing it with learned potentials", "space_group": "C2/m", "cell": {"a": 14.538, "b": 4.662, "c": 12.428, "beta": 93.69}, "sites": [["Ca", "4i", 0.1964, 0, 0.7893], ["Ca", "4i", 0.3661, 0, 0.4958], ["Ca", "4i", 0.4603, 0, 0.7948], ["Ag", "4i", 0.1738, 0, 0.1117], ["Sn", "2a", 0, 0, 0], ["Sn", "4i", 0.0096, 0, 0.6174], ["Sn", "4i", 0.1829, 0, 0.334], ["Sn", "4i", 0.349, 0, 0.0251]]}}, "values": {"formation_energy_eV_per_atom": -0.612, "energy_above_hull_meV_per_atom": 25, "cohesive_energy_eV_per_atom": 3.35, "band_gap_eV": 0.0, "states_at_fermi_level_per_eV_per_atom": 0.27, "unenhanced_sommerfeld_coefficient_mJ_per_K2_per_mol_of_atoms": 0.64, "density_g_per_cm3": 5.08, "volume_Å3_per_atom": 28.03, "magnetic_order": "none", "formation_energy_with_spin_orbit_eV_per_atom": -0.613, "band_gap_with_spin_orbit_eV": 0.0, "states_at_fermi_level_with_spin_orbit_per_eV_per_atom": 0.27, "dimensions_of_bonding": 3, "is_polar": false, "nearest_neighbours_Å": {"Ag–Sn": 2.74, "Sn–Sn": 2.89, "Ca–Ag": 3.17, "Ca–Sn": 3.22}, "neighbours": {"Ca1": "2 Ag at 3.17 Å, 7 Sn at 3.35 to 3.97 Å and 3 Ca (1 at 3.85 and 2 at 4.11 Å) [1 more Ag at 4.08 Å]", "Ca2": "7 Sn at 3.22 to 3.40 Å and 4 Ca (1 at 3.90, 1 at 3.92 and 2 at 4.07 Å)", "Ca3": "2 Ag at 3.27 Å, 8 Sn at 3.33 to 3.47 Å and 4 Ca (1 at 3.85, 1 at 3.92 and 2 at 4.11 Å)", "Ag": "5 Sn at 2.74 to 2.90 Å and 4 Ca (2 at 3.17 and 2 at 3.27 Å)", "Sn1": "2 Ag at 2.82 Å (180° apart), 4 Sn at 3.21 Å and 6 Ca (4 at 3.47 and 2 at 3.97 Å)", "Sn2": "2 Sn at 2.89 and 2.93 Å (101° apart) and 7 Ca at 3.32 to 3.40 Å", "Sn3": "1 Ag at 2.74 Å, 1 Sn at 2.89 Å and 7 Ca at 3.22 to 3.44 Å", "Sn4": "3 Ag (1 at 2.86 and 2 at 2.90 Å), 2 Sn at 3.21 Å and 5 Ca at 3.36 to 3.54 Å"}, "lowest_mixture_of_other_formulas": [{"formula": "Ca3AgSn3", "space_group": "C2/m", "share_of_atoms": 0.7, "formation_energy_eV_per_atom": -0.672, "structure_is_from": "Alexandria"}, {"formula": "CaSn2", "space_group": "R-3m", "share_of_atoms": 0.2, "formation_energy_eV_per_atom": -0.548, "structure_is_by_analogy": true}, {"formula": "CaAgSn", "space_group": "P-6m2", "share_of_atoms": 0.1, "formation_energy_eV_per_atom": -0.564, "structure_is_by_analogy": true}], "energy_above_that_mixture_meV_per_atom": 25}, "notes_on_the_results": {"notes": ["The relaxed crystal is itself among the listed phases, one built by analogy.", "No moments survive from a start with parallel spins.", "Its electrons could fill whole bands, but these overlap the next by at least 1.31 eV."]}, "run_times": {"relaxation_and_ground_state": ["The learned potential PET-MAD, first guess at the structure, which DFT may not use (15 atoms): 9 s on 4 vCPUs (Intel Xeon).", "r²SCAN single point, 2 runs (15 atoms): 19 s (80 k-points, light settings) and 26 s (24 k-points, spin-polarised) on 4 vCPUs (AMD EPYC).", "r²SCAN single point, 2 runs (15 atoms): 9 s (80 k-points, spin-polarised, light settings) and 18 s (225 k-points) on 16 vCPUs (AMD EPYC).", "r²SCAN relaxation (15 atoms, 96 k-points, 5 steps): 21 s on 16 vCPUs (AMD EPYC).", "r²SCAN single point with band energies (15 atoms, 108 k-points, bands at 178 k-points): 31 s on 16 vCPUs (AMD EPYC).", "r²SCAN single point with density of states (15 atoms, 60 k-points, 480-point k-mesh for the density of states): 23 s on 16 vCPUs (AMD EPYC).", "r²SCAN+SOC single point with density of states (15 atoms, 60 k-points, 480-point k-mesh for the density of states): 90 s on 16 vCPUs (AMD EPYC).", "Together these used 55 vCPU-minutes."]}}